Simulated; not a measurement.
{"material": "amorphous C₃₈H₂₄B₂₀N₁₈ at 3.118 g/cm³", "nominal_atomic_percent": {"B": 20.0, "C": 38.0, "H": 24.0, "N": 18.0}, "how_its_cells_were_made": "Learned potentials (NEPs) cooled 6 melts of about 119 atoms (starting temperature 4000 K) at 35 to 560 K/ps, at the stated density. Of several coolings of each, the amorphous one of lowest energy was annealed by the learned potential PET-MAD. The amorphous ones were 6 from NEP89. VASP, in r²SCAN+rVV10 without spin, then relaxed each glass's atoms at 0 K. Springs hindered gas molecules from forming while it was hot. The density is an input. So fast a quench leaves far more dangling bonds than a real film has, and the composition may really crystallise or unmix.", "cell": "Number 1 of 6. One cell's values scatter about the glass's.", "atoms_in_the_cell": {"B": 24, "C": 45, "H": 29, "N": 21}, "structure": {"method": "A learned potential's quench, last relaxed in r²SCAN+rVV10 by our DFT code.", "cubic_cell_side_angstrom": 8.426, "positions_angstrom": {"B": [[4.97, 3.76, 6.58], [4.63, 1.54, 7.27], [2.62, 3.64, 5.22], [0.26, 5.1, 4.86], [6.85, 2.62, 7.27], [0.7, 7.95, 5.5], [6.8, 5.83, 2.15], [4.11, 7.72, 4.07], [2.5, 0.83, 4.25], [5.78, 4.19, 4.08], [5.06, 6.33, 6.0], [3.04, 7.85, 6.33], [7.2, 1.52, 1.09], [0.71, 3.05, 0.84], [7.45, 7.56, 0.49], [6.53, 0.03, 6.0], [8.27, 0.88, 7.41], [7.1, 6.38, 7.17], [4.26, 2.34, 3.23], [7.51, 0.66, 3.66], [5.56, 5.88, 3.41], [2.19, 1.17, 6.91], [2.51, 4.57, 2.89], [2.26, 3.84, 0.61]], "C": [[0.93, 5.78, 3.57], [5.65, 4.73, 2.4], [2.05, 3.32, 3.78], [0.48, 4.59, 7.36], [0.07, 5.69, 6.31], [4.69, 4.43, 1.25], [0.86, 5.08, 2.36], [0.97, 1.0, 2.27], [2.03, 7.03, 7.25], [0.87, 7.15, 3.28], [2.79, 2.1, 3.39], [6.84, 3.35, 4.81], [0.76, 3.12, 7.48], [0.27, 3.76, 2.27], [4.58, 0.39, 1.75], [0.39, 1.54, 3.57], [2.06, 2.7, 6.96], [5.18, 0.42, 4.05], [2.39, 1.46, 2.11], [3.14, 0.23, 2.06], [0.44, 7.24, 0.87], [5.17, 3.13, 0.68], [7.53, 5.2, 0.98], [5.11, 7.44, 1.72], [6.66, 1.38, 2.52], [2.48, 5.88, 8.01], [1.1, 7.85, 2.05], [3.19, 4.93, 7.14], [8.29, 7.72, 4.06], [0.56, 3.03, 3.52], [6.65, 2.87, 0.48], [4.52, 6.8, 0.51], [4.08, 3.12, 5.41], [3.05, 3.48, 7.73], [1.5, 7.84, 8.37], [5.08, 5.49, 0.12], [0.51, 5.75, 1.04], [8.27, 3.65, 4.66], [3.11, 6.52, 0.81], [5.22, 1.19, 2.81], [4.42, 2.9, 7.83], [1.35, 5.09, 0.04], [7.7, 3.76, 1.15], [2.38, 7.74, 1.21], [6.56, 5.42, 8.28]], "H": [[7.87, 7.11, 7.73], [4.72, 0.89, 0.8], [3.09, 5.44, 3.48], [3.3, 6.21, 5.16], [5.7, 1.82, 5.8], [6.41, 3.94, 2.39], [7.66, 6.99, 4.52], [7.98, 4.48, 7.81], [6.28, 0.33, 8.04], [0.25, 3.13, 5.51], [4.08, 2.03, 5.43], [6.89, 2.39, 2.83], [3.15, 5.9, 1.66], [4.77, 2.46, 1.43], [6.91, 4.54, 6.4], [6.69, 2.31, 4.66], [6.95, 7.88, 2.36], [3.46, 0.28, 8.21], [3.88, 4.23, 3.78], [0.99, 1.33, 4.43], [4.73, 7.46, 8.11], [8.05, 1.14, 5.56], [6.52, 4.43, 7.91], [1.8, 2.82, 5.85], [7.34, 5.88, 3.2], [6.73, 5.71, 5.05], [1.95, 5.68, 5.69], [2.54, 2.05, 1.22], [0.85, 1.28, 0.4]], "N": [[3.59, 0.55, 7.24], [2.88, 8.16, 3.44], [3.27, 4.13, 1.67], [5.76, 5.55, 4.8], [2.05, 0.38, 5.58], [8.2, 2.28, 7.09], [6.08, 7.2, 6.54], [4.76, 6.91, 3.0], [4.55, 3.49, 4.08], [6.32, 0.41, 4.61], [3.89, 7.04, 5.39], [6.45, 3.67, 6.22], [7.18, 0.45, 0.03], [0.26, 1.69, 1.26], [5.95, 1.4, 6.69], [1.22, 0.64, 7.85], [8.0, 0.29, 6.11], [1.05, 6.76, 6.23], [2.64, 4.92, 5.82], [6.54, 7.24, 1.65], [4.61, 5.21, 7.08]]}}, "density": {"method": "It's an input.", "g_per_cm3": 3.12}, "pressure": {"method": "The static pressure at that density, in r²SCAN+rVV10 by our DFT code.", "known_error": "It was within 1.5 GPa of VASP's in 19 films. It depends on the quench, and isn't a prediction of a deposited film's stress.", "caution": "Some of these results are doubtful; see the notes after them.", "gpa": 49.7, "notes_on_the_results": {"caution": ["At this density the quenched network is strongly compressed, so the values below aren't those of a film that is free of stress."]}}, "thermal_conductivity": {"method": "Calculated by the harmonic theory of Allen and Feldman, in r²SCAN+rVV10 without spin, by our plane-wave PAW DFT code. That relaxed the cell's atoms again at its volume, to 0.003 eV/Å, and found its force constants by perturbation theory, at 500 eV and the k-point (¼, ¼, ¼). They were interpolated to 4×4×4 wavevectors, with the long-ranged forces of the Born charges. A mode's diffusivity sums its couplings to the others by the heat flux, and we gave that sum's delta function a Gaussian's standard deviation of 2.9 meV, which is four spacings of the lower half of the modes. The modes have Bose–Einstein statistics, and the structure is frozen at every temperature. Anharmonicity, the long free paths of sound waves, any electrons' heat and a film's interfaces are left out.", "known_error": "It failed its check, and can read far too low. For 17 films of silicon nitride, silicon and carbon at room temperature, it gave a median 0.7 of the measured value, and 0.4 to 1.0 for eight in ten. It told them apart no better than one constant does. Hydrogenated silicon came out at a third of the measured value, and a bulk diamond-like carbon at under a tenth. Three carbon films read 0.8 to 1.5 at room temperature, and 0.4 to 0.9 at 100 K.", "cautions": ["Some of these results are doubtful; see the notes after them."], "at_300_k_w_per_m_k": 1.99, "along_x_y_and_z_at_300_k_w_per_m_k": [2.09, 2.06, 1.81], "by_temperature_w_per_m_k": {"100 K": 0.43, "150 K": 0.846, "200 K": 1.27, "250 K": 1.65, "300 K": 1.99, "400 K": 2.5, "500 K": 2.85, "600 K": 3.09}, "notes_on_the_results": {"cautions": ["In this cell, halving or doubling the Gaussian changes the value at 300 K by 12%.", "In this cell, halving or doubling the Gaussian changes the value at 100 K by 39%."]}}, "dielectric_response": {"method": "Perturbation theory in r²SCAN+rVV10 by our DFT code, on a shifted 2×2×2 mesh, with the ions' part from the harmonic modes at Γ. One soft mode can dominate that part in a cell.", "known_error": "These weren't checked against measurements, and defect levels in a quenched cell's gap can inflate them. In 16 cells the electronic constant was a median 7% above that of a method in VASP, and the static one 11%. In this cell, the program warned that the k-points may be too few for this response.", "electronic_dielectric_constant": 7.33, "static_dielectric_constant": 10.1, "mean_born_charges_e": {"B": 1.65, "C": -0.14, "H": 0.25, "N": -1.93}}, "run_times": ["r²SCAN+rVV10 relaxation, perturbation theory with a field and Allen–Feldman sums in our DFT code (119 atoms): 438 s on 16 vCPUs (AMD EPYC)."]}